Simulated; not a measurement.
{"formula": "NbVCu2Si4", "space_group": "P4mm", "property": "relaxed structure and formation energy", "method": {"name": "r²SCAN", "program": "dft", "known_error": "On alloys and other crystals with few anions or none in our tests, it missed measured formation enthalpies by 0.05 eV per atom and volumes by 1.5% on average. Its competing phases and elements may have used any of our builds. Put on one zero, their energies agreed within 0.13 meV per atom in nine of ten, but about one magnetic run in fifty ended in another state."}, "notes": ["A learned potential took the relaxation's first steps, and DFT finished it. No distortion of lower symmetry was looked for, except any that an order of spins or orbitals brings, so the crystal may be unstable against one.", "The hull is built from a list of measured and predicted phases of these elements, in the same method. Most of those were relaxed by a learned potential and then loosely by DFT, which in a few left the potential's cell as it was.", "In our tests the cohesive energies of 22 transition metals missed by 0.4 eV per atom on average, and a compound carries its elements' errors in proportion.", "The states at the Fermi level are averaged over about 0.1 eV.", "A label such as Si1 counts that element's sites, in the structure's order.", "Our list of phases has no other structure of this formula, so none was compared."], "values": {"formation_energy_eV_per_atom": -0.384, "energy_above_hull_meV_per_atom": 22, "cohesive_energy_eV_per_atom": 5.08, "band_gap_eV": 0.0, "states_at_fermi_level_per_eV_per_atom": 0.16, "unenhanced_sommerfeld_coefficient_mJ_per_K2_per_mol_of_atoms": 0.38, "density_g_per_cm3": 6.01, "volume_Å3_per_atom": 13.25, "magnetic_order": "none", "dimensions_of_bonding": 3, "is_polar": true, "nearest_neighbours_Å": {"Cu–Si": 2.39, "Si–Si": 2.49, "V–Si": 2.55, "Nb–Si": 2.63}, "neighbours": {"Nb": "8 Si (4 at 2.63 and 4 at 2.65 Å) and 4 Cu at 3.02 Å [distorted cuboctahedron]", "V": "8 Si (4 at 2.55 and 4 at 2.57 Å) and 4 Cu at 2.86 Å [distorted cuboctahedron]", "Cu": "4 Si (2 at 2.39 and 2 at 2.40 Å), 4 Cu at 2.49 Å, 2 V at 2.86 Å and 2 Nb at 3.02 Å [cuboctahedron]", "Si1": "4 Cu at 2.39 Å and 4 V at 2.57 Å", "Si2": "4 Cu at 2.40 Å and 4 Nb at 2.63 Å", "Si3": "4 Si at 2.49 Å, 2 V at 2.55 Å and 2 Nb at 2.65 Å"}, "shortest_distances_of_other_pairs_Å": {"Nb–Nb": 3.53, "V–V": 3.53}, "lowest_mixture_of_other_formulas": [{"formula": "VSi2", "space_group": "P6_222", "share_of_atoms": 0.375, "formation_energy_eV_per_atom": -0.464, "structure_is_from": "the Materials Project"}, {"formula": "NbCuSi2", "space_group": "P4/nmm", "share_of_atoms": 0.375, "formation_energy_eV_per_atom": -0.454, "structure_is_from": "Alexandria"}, {"formula": "Cu4Si", "space_group": "P2_13", "share_of_atoms": 0.156, "formation_energy_eV_per_atom": -0.081, "structure_is_from": "our own calculations"}, {"formula": "NbCuSi", "space_group": "P4/nmm", "share_of_atoms": 0.094, "formation_energy_eV_per_atom": -0.526, "structure_is_from": "OQMD"}], "energy_above_that_mixture_meV_per_atom": 22}, "structure": {"cell": {"a": 3.526, "c": 8.526}, "sites": [["Nb", "1a", 0, 0, 0], ["V", "1b", 0.5, 0.5, 0.4483], ["Cu", "2c", 0.5, 0, 0.7126], ["Si", "1a", 0, 0, 0.5232], ["Si", "1b", 0.5, 0.5, 0.9028], ["Si", "2c", 0.5, 0, 0.2328]], "relaxed_in": "r²SCAN", "before_relaxation": {"source": "a calculated one from the Open Quantum Materials Database", "space_group": "P4mm", "cell": {"a": 3.543, "c": 8.585}, "sites": [["Nb", "1a", 0, 0, 0], ["V", "1b", 0.5, 0.5, 0.4464], ["Cu", "2c", 0.5, 0, 0.7123], ["Si", "1a", 0, 0, 0.5205], ["Si", "1b", 0.5, 0.5, 0.9057], ["Si", "2c", 0.5, 0, 0.2318]]}}, "notes_on_the_results": {"notes": ["The formation energy is relative to bcc Nb, bcc V, fcc Cu and diamond Si.", "No lower state came from starting with parallel or opposed spins.", "Its electrons could fill whole bands, but these overlap the next by at least 0.86 eV."]}, "run_times": {"relaxation_and_ground_state": ["The learned potential PET-OMat, first guess at the structure, which DFT may not use (8 atoms): 10 s on 4 vCPUs (AMD EPYC).", "r²SCAN single point, 11 runs: from 8 s (8 atoms, 288 k-points, light settings) to 31 s (16 atoms, 144 k-points, spin-polarised, light settings) on 4 vCPUs (AMD EPYC), summing to 3.0 min.", "r²SCAN single point (16 atoms, 144 k-points, spin-polarised, light settings): 16 s on 16 vCPUs (AMD EPYC).", "r²SCAN relaxation (8 atoms, 384 k-points, 6 steps): 20 s on 4 vCPUs (AMD EPYC).", "r²SCAN single point with band energies (8 atoms, 384 k-points, bands at 205 k-points): 21 s on 4 vCPUs (AMD EPYC).", "Together these used 20 vCPU-minutes."]}}